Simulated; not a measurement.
{"formula": "RbGe3TaO9", "space_group": "P-6c2", "property": "effective masses", "method": {"name": "r²SCAN without spin–orbit coupling or phonons, as the bare bands' conductivity masses, averaged over each edge's carriers at 300 K", "program": "The DFT code and BoltzTraP2 26.3.1", "known_error": "We have no test on bands as narrow as its holes', whose masses depend strongly on the functional, and whose real carriers often hop as small polarons, while in our tests the electrons' masses of 12 semiconductors were 8% off HSE06's."}, "notes": ["A carrier's mass is the harmonic mean over directions.", "The distance to the next band is the least at one k-point, among the states within 0.1 eV of the edge.", "The remaining notes are on the crystal's structure and ground state.", "In a wide-gap oxide of Ti, V, Nb, Ta, Mo or W, the gap in r²SCAN is typically 0 to 15% below the measured edge of absorption, by our tests."], "structure": {"cell": {"a": 7.071, "c": 10.194}, "sites": [["Rb", "2a", 0, 0, 0], ["Ge", "6k", 0.4539, 0.0441, 0.25], ["Ta", "2c", "1/3", "2/3", 0], ["O", "6k", 0.4031, 0.2641, 0.25], ["O", "12l", 0.1059, 0.4355, 0.1104]], "relaxed_in": "r²SCAN", "starting_structure": "a measured one from the Crystallography Open Database"}, "values": {"electron_mass_mₑ": 0.6, "electron_masses_by_direction_mₑ": {"in the ab plane": 0.78, "along c": 0.4}, "electron_density_of_states_mass_mₑ": 0.6, "effective_density_of_conduction_states_at_300_K_per_cm3": 1.2e+19, "conduction_bottom_at": "Γ", "distance_to_the_next_conduction_band_eV": 0.54, "hole_mass_mₑ": 3.5, "hole_masses_by_direction_mₑ": {"in the ab plane": 14, "along c": 1.4}, "hole_density_of_states_mass_mₑ": 8.6, "effective_density_of_valence_states_at_300_K_per_cm3": 6.3e+20, "valence_top_at": "M", "distance_to_the_next_valence_band_eV": 0.01}, "ground_state": {"method": "r²SCAN", "program": "dft", "energy_above_hull_meV_per_atom": 7, "magnetic_order": "none"}, "run_times": {"this_property": ["r²SCAN single point with band energies, 5 runs (28 atoms, 48 k-points): from 15 s (bands at 21 k-points) to 80 s (bands at 320 k-points) on 16 vCPUs (AMD EPYC), summing to 4.7 min.", "BoltzTraP2, band interpolation and Boltzmann transport (28 atoms, 8 bands, 268 irreducible k-points): 5 s on 4 vCPUs (AMD EPYC).", "Together these used 76 vCPU-minutes."]}}